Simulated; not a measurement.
{"formula": "V5Au", "space_group": "Cmmm", "property": "altermagnetism and spin splitting", "method": {"name": "r²SCAN", "program": "dft", "known_error": "Its classing of a given order agreed with a second analysis for all 137 antiferromagnets in our tests, so it is as sure as the calculated order and structure."}, "notes": ["In the calculated order, spins are opposed in all of the V1–V3 pairs at 2.59 Å and in half of the V3–V3 pairs at 3.01 Å. An element's sites are numbered as they come in the structure. The real crystal's pattern can be another.", "The values leave out spin–orbit coupling.", "The remaining notes are on the crystal's structure and ground state.", "r²SCAN can give a metal moments that are too large, or that the real one lacks, and can choose the wrong order."], "caution": "The crystal's structure or ground state is in some doubt; see the notes after the results.", "values": {"is_altermagnet": false, "largest_spin_moment_within_a_sphere_μB": 1.31}, "structure": {"cell": {"a": 4.364, "b": 12.425, "c": 3.112}, "sites": [["V", "2a", 0, 0, 0], ["V", "4i", 0, 0.3209, 0], ["V", "4j", 0, 0.1663, 0.5], ["Au", "2c", 0.5, 0, 0.5]], "relaxed_in": "r²SCAN", "starting_structure": "a calculated one from the Alexandria database"}, "ground_state": {"method": "r²SCAN", "program": "dft", "energy_above_hull_meV_per_atom": 30, "magnetic_order": "antiferromagnetic"}, "notes_on_the_results": {"notes": ["It isn't an altermagnet, since a translation takes one spin's atoms to the other's, which makes the two spins' bands the same at every k-point. None of the orders that were searched is one.", "The remaining notes are on the crystal's structure and ground state.", "In its magnetic order, a distortion strains the crystal by up to 0.2%, which is averaged out in the structure that is given."]}}